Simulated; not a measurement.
{"formula": "Hf4IrCu3", "space_group": "Pmmm", "property": "plasma frequency and Fermi velocity", "method": {"name": "r²SCAN", "program": "The DFT code and BoltzTraP2 26.3.1", "known_error": "In our tests on 28 metals, its plasma frequencies missed the measured ones by 13% in the median and were mostly too high, most of all in the magnets Fe and FeSn, at 1.7 and 2.6 times the measured."}, "notes": ["BoltzTraP2 interpolated the bands from 2320 irreducible k-points. The sums over the Fermi surface are at 300 K, without spin–orbit coupling. The plasma frequency is Drude's, unscreened. All electrons are taken to have one mean free path λ, which isn't calculated. Correlations that make electrons heavier are left out.", "These are the figures of the magnetic order that is given, and can change much with that order."], "caution": "The crystal's structure or ground state is in some doubt; see the notes after the results.", "structure": {"cell": {"a": 3.262, "b": 4.553, "c": 9.099}, "sites": [["Hf", "1a", 0, 0, 0], ["Hf", "1c", 0, 0, 0.5], ["Hf", "2r", 0, 0.5, 0.2496], ["Ir", "1f", 0.5, 0.5, 0], ["Cu", "1h", 0.5, 0.5, 0.5], ["Cu", "2s", 0.5, 0, 0.2565]], "relaxed_in": "r²SCAN", "starting_structure": "a calculated one from the Alexandria database"}, "values": {"plasma_frequency_eV": 3.39, "rms_fermi_velocity_1e5_m_per_s": 2.89, "resistivity_times_mean_free_path_1e-16_ohm_m2": 13.8, "lowest_plasma_frequency_eV": 2.12, "highest_plasma_frequency_eV": 4.34, "resistivity_times_mean_free_path_along_best_axis_1e-16_ohm_m2": 8.59, "resistivity_times_mean_free_path_along_worst_axis_1e-16_ohm_m2": 34.6}, "ground_state": {"method": "r²SCAN", "program": "dft", "energy_above_hull_meV_per_atom": 69, "magnetic_order": "antiferromagnetic", "kind_of_order_is_decided_in_this_method": false}, "notes_on_the_results": {"notes": ["The plasma frequency is 4.34 eV along a, 3.34 along b and 2.12 along c, with a root mean square of 3.39. On their own k-mesh, these sums have 0.89 states per eV and atom at the Fermi level.", "The resistivity times λ is 8.59 × 10⁻¹⁶ Ω m² along a, 13.9 along b and 34.6 along c, with a harmonic mean of 13.8.", "The remaining notes are on the crystal's structure and ground state.", "The magnetic order is undecided, since the lowest states are too close to rank with confidence. DFT often gives a metal weak moments that the real one lacks, so this one's may not be real."]}, "run_times": {"this_property": ["r²SCAN single point with band energies, 18 runs (16 atoms, 308 k-points, spin-polarised): from 70 s (bands at 66 k-points) to 3.2 min (bands at 320 k-points) on 16 vCPUs, summing to 37 min.", "BoltzTraP2, band interpolation and Boltzmann transport, 5 runs (16 atoms, 28 bands): from 6 s (66 irreducible k-points) to 46 s (2,320 irreducible k-points) on 4 vCPUs (AMD EPYC), summing to 82 s.", "Together these used 10 vCPU-hours."]}}